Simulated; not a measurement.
{"formula": "Zn2PN3", "space_group": "Cmc2_1", "property": "relaxed structure and ground state", "method": {"name": "RPBE", "program": "dft", "in_general": "The crystal is relaxed with density functional theory in a plane-wave PAW code, using RPBE, a GGA functional, with spin. DFT starts from a learned potential's guess (PET-MAD or PET-OMat) where that lies near the starting structure, and from the starting structure too where the guess goes far. A few collinear magnetic orders are tried wherever a moment survives, and the relaxation keeps the starting symmetry unless such an order lowers it. All this is at 0 K, for perfectly ordered crystals, without zero-point energy, spin–orbit coupling, a Hubbard U or long-range dispersion forces."}, "values": {"volume_Å3_per_atom": 11.03, "density_g_per_cm3": 5.11, "formation_energy_eV_per_atom": -0.196, "band_gap_eV": 2.36, "least_direct_gap_eV": 3.1, "magnetic_order": "none"}, "structure": {"cell": {"a": 9.494, "b": 5.552, "c": 5.022}, "sites": [["Zn", "8b", 0.1649, 0.1583, 0], ["P", "4a", 0, 0.3411, 0.4844], ["N", "4a", 0, 0.3822, 0.8301], ["N", "8b", 0.144, 0.1969, 0.4034]], "relaxed_in": "RPBE", "starting_structure": "a calculated one from the Materials Project", "before_relaxation": {"space_group": "Cmc2_1", "cell": {"a": 9.332, "b": 5.45, "c": 4.93}, "sites": [["Zn", "8b", 0.1648, 0.1592, 0], ["P", "4a", 0, 0.3404, 0.4871], ["N", "4a", 0, 0.3821, 0.8326], ["N", "8b", 0.1441, 0.1962, 0.4048]]}}, "notes_on_the_results": {"notes": ["Relaxed Zn₂PN₃: space group Cmc2_1, 12 atoms in the primitive cell, 11.03 Å³ per atom, 5.11 g/cm³", "Neighbours: Zn has 4 N (2 at 2.04, 1 at 2.05 and 1 at 2.17 Å) [ZnN₄ tetrahedron, angles 105 to 114°]. P has 4 N (2 at 1.64, 1 at 1.72 and 1 at 1.75 Å). N1 has 2 P at 1.72 and 1.75 Å (124° apart) and 2 Zn at 2.17 Å. N2 has 1 P at 1.64 Å and 3 Zn (2 at 2.04 and 1 at 2.05 Å). The shortest Zn–Zn distance is 3.06 Å.", "Formation energy: −0.196 eV per atom, from hcp Zn (space group P6_3/mmc), black P (space group Cmce; measured enthalpies usually start from red P or else from white P, which lies higher) and N₂ molecules.", "Magnetism: no moments survive from a start with parallel spins.", "Band gap (RPBE): 2.36 eV, indirect, from a point near k = (0, 0.67, 0) to Γ. The least direct gap is 3.10 eV, at Γ. Here k is in the reciprocal axes of the conventional cell."]}, "run_times": {"this_calculation": ["RPBE single point, 2 runs (12 atoms): 14 s (72 k-points, spin-polarised) and 19 s (288 k-points) on 4 vCPUs (Intel Xeon).", "RPBE relaxation (12 atoms, 72 k-points, 7 steps): 13 s on 4 vCPUs (Intel Xeon).", "RPBE single point with band energies, 3 runs (12 atoms, 72 k-points): from 6 s (bands at 7 k-points) to 12 s (bands at 92 k-points) on 4 vCPUs, summing to 25 s.", "Together these used 4.7 vCPU-minutes."]}}